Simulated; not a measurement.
{"series": "Loss of an alkene from OEt in Al(OEt)Z2, in the gas", "what_changes": "the ligand Z, which stays", "about": "These values are gathered from the members' own records, and the series may have further members that aren't given here. A pair of members is compared in the methods that have both. The methods disagree on it if two put it in opposite orders, each by more than any stated margin, and it's otherwise too close to tell if one is within that margin. Signs are counted likewise. A percentage is null where the mean size is within the margin. Agreement between methods doesn't show that they're right.", "quantities": [{"quantity": "the reaction's enthalpy at 298 K, in kJ/mol", "methods_and_checks": ["Single points, in Gaussian bases, on PBE0-D3(BJ) structures, with shared vibrational and spin–orbit terms. CCSD(T) is in a triple-zeta basis, with MP2's correction to quadruple zeta. A member may never have been made. The check that follows covers only the members that are marked as within it. On 16 measured enthalpies of reductive elimination (of H2, CH4, SiH4 or a halogen, mostly from groups 13 and 14), ωB97M-V is off by a mean of 11 kJ/mol (3.7%), and passes the marks that were set beforehand."], "members": [{"member": "AlH2(OEt) (Z = H)", "ωB97M-V": 51.8, "PBE0-D3(BJ)": 65.0, "r²SCAN-D4": 58.4, "ωB97M(2)": 52.8, "CCSD(T)": 46.2}, {"member": "AlMe2(OEt) (Z = Me)", "ωB97M-V": 51.9, "PBE0-D3(BJ)": 65.0, "r²SCAN-D4": 58.2, "ωB97M(2)": 52.5, "CCSD(T)": 46.3}, {"member": "AlCl2(OEt) (Z = Cl)", "ωB97M-V": 53.2, "PBE0-D3(BJ)": 66.2, "r²SCAN-D4": 59.2, "ωB97M(2)": 54.4, "CCSD(T)": 47.8}, {"member": "Al(OEt)3 (Z = OEt, ethoxo)", "ωB97M-V": 51.2, "PBE0-D3(BJ)": 64.0, "r²SCAN-D4": 57.3, "ωB97M(2)": 51.5, "CCSD(T)": 45.1}], "agreement": {"margin": 4.0, "all methods": {"on_each_member's_sign": {"agree": 4, "disagree": 0}, "on_each_pair's_order": {"agree": 0, "disagree": 0, "too_close_to_tell": 6}}, "PBE0-D3(BJ) against ωB97M-V": {"on_each_member's_sign": {"agree": 4, "disagree": 0}, "on_each_pair's_order": {"agree": 0, "disagree": 0, "too_close_to_tell": 6}, "mean_difference": 13.0, "mean_absolute_difference_as_percent_of_the_mean_size": 25.0, "mean_absolute_difference_in_changes_between_members_as_percent_of_their_mean_size": null}, "r²SCAN-D4 against ωB97M-V": {"on_each_member's_sign": {"agree": 4, "disagree": 0}, "on_each_pair's_order": {"agree": 0, "disagree": 0, "too_close_to_tell": 6}, "mean_difference": 6.25, "mean_absolute_difference_as_percent_of_the_mean_size": 12.0, "mean_absolute_difference_in_changes_between_members_as_percent_of_their_mean_size": null}, "ωB97M(2) against ωB97M-V": {"on_each_member's_sign": {"agree": 4, "disagree": 0}, "on_each_pair's_order": {"agree": 0, "disagree": 0, "too_close_to_tell": 6}, "mean_difference": 0.775, "mean_absolute_difference_as_percent_of_the_mean_size": 1.5, "mean_absolute_difference_in_changes_between_members_as_percent_of_their_mean_size": null}, "CCSD(T) against ωB97M-V": {"on_each_member's_sign": {"agree": 4, "disagree": 0}, "on_each_pair's_order": {"agree": 0, "disagree": 0, "too_close_to_tell": 6}, "mean_difference": -5.68, "mean_absolute_difference_as_percent_of_the_mean_size": 10.9, "mean_absolute_difference_in_changes_between_members_as_percent_of_their_mean_size": null}}}, {"quantity": "the saddle point's enthalpy over the separate reactants at 298 K, in kJ/mol", "methods_and_checks": ["Single points, in Gaussian bases, on PBE0-D3(BJ) structures, with shared vibrational and spin–orbit terms. CCSD(T) is in a triple-zeta basis, with MP2's correction to quadruple zeta. A member may never have been made. The check that follows covers only the members that are marked as within it. A check on 9 measured activation energies (of β-hydride elimination from alkyls of B, Al and Ga, and of the decay of SiH4, Si2H6 and GeH4) missed its marks, as only 5 gave a saddle in PBE0. With ωB97M-V added for such saddles, 9 of the same cases give one, and ωB97M-V is off by a mean of 10 kJ/mol (6.3%), and most on Si2H6, whose saddle lies under its products. Its changes between like molecules are 83% off, and too few are clear for a verdict."], "members": [{"member": "AlH2(OEt) (Z = H)", "ωB97M-V": 266.0, "PBE0-D3(BJ)": 263.1, "r²SCAN-D4": 248.8, "ωB97M(2)": 267.6, "CCSD(T)": 270.8}, {"member": "AlMe2(OEt) (Z = Me)", "ωB97M-V": 267.2, "PBE0-D3(BJ)": 264.3, "r²SCAN-D4": 251.4, "ωB97M(2)": 268.8, "CCSD(T)": 271.4}, {"member": "AlCl2(OEt) (Z = Cl)", "ωB97M-V": 258.5, "PBE0-D3(BJ)": 256.1, "r²SCAN-D4": 241.0, "ωB97M(2)": 259.5, "CCSD(T)": 263.9}, {"member": "Al(OEt)3 (Z = OEt, ethoxo)", "ωB97M-V": 265.1, "PBE0-D3(BJ)": 262.0, "r²SCAN-D4": 247.6, "ωB97M(2)": 265.8, "CCSD(T)": 268.5}], "agreement": {"margin": 4.0, "all methods": {"on_each_member's_sign": {"agree": 4, "disagree": 0}, "on_each_pair's_order": {"agree": 3, "disagree": 0, "too_close_to_tell": 3}}, "PBE0-D3(BJ) against ωB97M-V": {"on_each_member's_sign": {"agree": 4, "disagree": 0}, "on_each_pair's_order": {"agree": 3, "disagree": 0, "too_close_to_tell": 3}, "mean_difference": -2.82, "mean_absolute_difference_as_percent_of_the_mean_size": 1.1, "mean_absolute_difference_in_changes_between_members_as_percent_of_their_mean_size": 7.8}, "r²SCAN-D4 against ωB97M-V": {"on_each_member's_sign": {"agree": 4, "disagree": 0}, "on_each_pair's_order": {"agree": 3, "disagree": 0, "too_close_to_tell": 3}, "mean_difference": -17.0, "mean_absolute_difference_as_percent_of_the_mean_size": 6.4, "mean_absolute_difference_in_changes_between_members_as_percent_of_their_mean_size": 20.0}, "ωB97M(2) against ωB97M-V": {"on_each_member's_sign": {"agree": 4, "disagree": 0}, "on_each_pair's_order": {"agree": 3, "disagree": 0, "too_close_to_tell": 3}, "mean_difference": 1.23, "mean_absolute_difference_as_percent_of_the_mean_size": 0.5, "mean_absolute_difference_in_changes_between_members_as_percent_of_their_mean_size": 12.2}, "CCSD(T) against ωB97M-V": {"on_each_member's_sign": {"agree": 4, "disagree": 0}, "on_each_pair's_order": {"agree": 3, "disagree": 0, "too_close_to_tell": 3}, "mean_difference": 4.45, "mean_absolute_difference_as_percent_of_the_mean_size": 1.7, "mean_absolute_difference_in_changes_between_members_as_percent_of_their_mean_size": 24.4}}}]}